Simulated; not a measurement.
{"formula": "Rh3PtSn", "space_group": "P-1", "property": "Bader charges", "method": {"name": "r²SCAN, with Bader's analysis of the density", "program": "our DFT code", "known_error": "In our tests on over 100 crystals, our DFT code's and VASP's mean charges of an element differed by 0.01 e in the median, and by about 0.3 e at most, in perchlorates, where our DFT code's match a calculation with all the electrons."}, "notes": ["Sites are numbered by element in the order of the structure's list, and are given only where an element's atoms differ by 0.05 e or more.", "A Bader charge is not an oxidation state: in a salt it's usually smaller, and in an alloy it also counts how the atoms share the space.", "Our own script averages the atoms' charges, and gives any maximum of the density on a bond between two like atoms of a non-metal or metalloid to those atoms.", "Electrons between the atoms, as in an electride, count as an atom's unless the density has a maximum there.", "The values leave out spin–orbit coupling.", "The remaining notes are on the crystal's structure and ground state.", "The magnetic orders were compared without spin–orbit coupling, which is strong on Rh, and can change which is lowest.", "r²SCAN can give a metal moments that are too large, or that the real one lacks, and can choose the wrong order."], "structure": {"cell": {"a": 4.724, "b": 5.513, "c": 6.354, "alpha": 76.38, "beta": 74.41, "gamma": 75.93}, "sites": [["Rh", "1a", 0, 0, 0], ["Rh", "1c", 0, 0.5, 0], ["Rh", "2i", 0.2016, 0.2922, 0.601], ["Rh", "2i", 0.404, 0.1135, 0.1958], ["Pt", "2i", 0.1895, 0.8053, 0.6158], ["Sn", "2i", 0.3899, 0.6155, 0.2155]], "relaxed_in": "r²SCAN", "starting_structure": "a calculated one from the Alexandria database"}, "values": {"mean_charges_e": {"Rh": -0.16, "Pt": -0.43, "Sn": 0.91}, "charges_of_unlike_sites_e": {"Rh1": -0.06, "Rh2": -0.2, "Rh3": -0.18, "Rh4": -0.18}, "mean_basin_volumes_Å3": {"Rh": 15.0, "Pt": 16.8, "Sn": 14.2}}, "ground_state": {"method": "r²SCAN", "program": "our DFT code", "energy_above_hull_meV_per_atom": 56, "magnetic_order": "ferromagnetic"}, "run_times": {"this_property": ["Our DFT code, r²SCAN single point with Bader charges (10 atoms, 616 k-points, spin-polarised): 66 s on 16 vCPUs (AMD EPYC)."]}}